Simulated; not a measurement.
{"formula": "SrMg3Pd2", "space_group": "P6/mmm", "property": "plasma frequency and Fermi velocity", "method": {"name": "r²SCAN", "program": "The DFT code and BoltzTraP2 26.3.1", "known_error": "In our tests on 28 metals, its plasma frequencies missed the measured ones by 13% in the median and were mostly too high, most of all in the magnets Fe and FeSn, at 1.7 and 2.6 times the measured."}, "notes": ["BoltzTraP2 interpolated the bands from 2100 irreducible k-points. The sums over the Fermi surface are at 300 K, without spin–orbit coupling. The plasma frequency is Drude's, unscreened. All electrons are taken to have one mean free path λ, which isn't calculated. Correlations that make electrons heavier are left out."], "values": {"plasma_frequency_eV": 4.81, "rms_fermi_velocity_1e5_m_per_s": 6.44, "resistivity_times_mean_free_path_1e-16_ohm_m2": 14.8, "lowest_plasma_frequency_eV": 4.09, "highest_plasma_frequency_eV": 6.0, "resistivity_times_mean_free_path_along_best_axis_1e-16_ohm_m2": 10.1, "resistivity_times_mean_free_path_along_worst_axis_1e-16_ohm_m2": 19.3}, "structure": {"cell": {"a": 10.177, "c": 4.4}, "sites": [["Sr", "1a", 0, 0, 0], ["Sr", "2d", "1/3", "2/3", 0.5], ["Mg", "3f", 0.5, 0, 0], ["Mg", "6k", 0.2945, 0, 0.5], ["Pd", "6l", 0.1826, 0.3652, 0]], "relaxed_in": "r²SCAN", "starting_structure": "a calculated one from the Alexandria database"}, "ground_state": {"method": "r²SCAN", "program": "dft", "energy_above_hull_meV_per_atom": 10, "magnetic_order": "none"}, "notes_on_the_results": {"notes": ["The plasma frequency is 4.09 eV in the ab plane and 6.00 along c, with a root mean square of 4.81. On their own k-mesh, these sums have 0.47 states per eV and atom at the Fermi level.", "The resistivity times λ is 19.3 × 10⁻¹⁶ Ω m² in the ab plane and 10.1 along c, with a harmonic mean of 14.8."]}, "run_times": {"this_property": ["r²SCAN single point with band energies, 13 runs (18 atoms, 144 k-points): from 10 s (bands at 30 k-points) to 46 s (bands at 700 k-points) on 16 vCPUs (AMD EPYC), summing to 7.4 min.", "BoltzTraP2, band interpolation and Boltzmann transport, 6 runs (18 atoms): from 5 s (9 bands, 30 irreducible k-points) to 51 s (10 bands, 2,100 irreducible k-points) on 4 vCPUs (AMD EPYC), summing to 93 s.", "Together these used 2.1 vCPU-hours."]}}